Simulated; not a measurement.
{"formula": "Gd2CuO4", "space_group": "Cmce", "property": "magnetic ground state among collinear orders", "method": {"name": "r²SCAN", "program": "dft", "known_error": "On compounds whose moments are Gd's in our tests, it told rightly whether a magnet has a net moment or is an antiferromagnet in 74 of 88, and gave a net moment to 14 of the 68 antiferromagnets. Its competing phases and elements may have used one too. Put on one zero, their energies agreed within 0.13 meV per atom in nine of ten, but about one magnetic run in fifty ended in another state."}, "notes": ["The moments are spins alone, and a site's is that within a sphere whose radius is about 0.4 of its atom's shortest bond."], "caution": "Some of these results are doubtful; see the notes after them.", "values": {"magnetic_order": "antiferromagnetic", "kind_of_order_is_decided_in_this_method": true, "net_moment_μB_per_formula_unit": 0.0, "site_moments_μB": {"Gd": [6.84, -6.84], "Cu": [0.49, -0.49]}, "list_of_orders": [{"order": "the ground state's order (spins opposed in all of the Cu–Cu pairs at 3.88 Å, all of the Gd–Gd pairs at 3.59 Å, all at 3.62 Å and half of the Cu–Gd pairs at 4.16 Å)", "energy_meV_per_magnetic_atom": -30}, {"order": "spins opposed in all of the Cu–Cu pairs at 3.88 Å, all of the Gd–Gd pairs at 3.59 Å, half at 3.62 Å and half of the Cu–Gd pairs at 4.16 Å", "energy_meV_per_magnetic_atom": -29}, {"order": "spins opposed in all of the Cu–Cu pairs at 3.88 Å, none of the Gd–Gd pairs at 3.59 Å, half at 3.62 Å and all of the Cu–Gd pairs at 4.16 Å", "energy_meV_per_magnetic_atom": -29}, {"order": "parallel spins (0.1 μB on Cu)", "energy_meV_per_magnetic_atom": 0}]}, "structure": {"cell": {"a": 11.949, "b": 5.494, "c": 5.493}, "sites": [["Gd", "8d", 0.3487, 0, 0], ["Cu", "4a", 0, 0, 0], ["O", "8e", 0.25, 0.2428, 0.25], ["O", "8f", 0, 0.2193, 0.7198]], "relaxed_in": "r²SCAN", "starting_structure": "a calculated one from the Open Quantum Materials Database"}, "ground_state": {"method": "r²SCAN", "program": "dft", "energy_above_hull_meV_per_atom": 0}, "notes_on_the_results": {"notes": ["By their coarse meshes of k-points, the list's energies can be several meV off.", "Spins are opposed in all of the Gd–Gd pairs at 3.62 Å and in none at 3.88 Å. The spins form alternating (100) layers, 2.4 to 3.6 Å apart. The pairs of Cu spins that O bridges at over 140° are Cu–O–Cu at 3.88 Å (166°), all opposed.", "This is the lowest state found from 23 collinear starts. The list's distances and energies, per Gd, are from rougher runs with fewer k-points, on the structure relaxed from parallel spins. With the two compared states relaxed and with the full k-points, this state lies 38 meV per Gd below parallel spins. The list leaves out further states, from −29 up. In the list, the state at 0 is a metal.", "Without a U, the gap in r²SCAN of a compound with moments on an open d shell can be several times too narrow."]}}